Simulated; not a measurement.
{"material": "Pd2Sn", "space_group": "Pnma (62)", "method": "Plane-wave PAW DFT in our DFT code, on a perfect, fully ordered crystal, which may really be disordered, or stable only at another pressure or temperature. The main method, r²SCAN, relaxed it at 0 K within its space group, and searched its primitive cell for a lower electronic or magnetic state. Its Fermi surface is in r²SCAN, PBEsol, LAK (the meta-GGA of Lebeda, Aschebrock and Kümmel), HSE06 and r²SCAN with spin–orbit coupling, all from that structure and any moments, with no further search. Spin–orbit coupling is left out unless it's named. The interpolated bands were cut into sheets at a row of energies, for a thermal mean at 295 K, and Chambers's formula was summed over the electrons' semiclassical orbits on them, without magnetic breakdown. Except in any section on phonons, the scattering isn't calculated. Every state is assumed to have either the same mean free path λ or the same relaxation time, whose size then cancels from the weak-field Hall coefficient. In r²SCAN, PBEsol, LAK, HSE06 and r²SCAN with spin–orbit coupling the sheets are the program's coarser ones, since the run with the usual ones failed. The Hall tensors for assumed scattering in r²SCAN, PBEsol, LAK, HSE06 and r²SCAN with spin–orbit coupling, at 295 K, and any bands' parts of them, come instead from further runs, in which our own code summed the weak-field limit of Chambers's formula over the sheets' triangles, with no orbits. Those sheets were cut at the usual accuracy, though in r²SCAN, PBEsol, LAK, HSE06 and r²SCAN with spin–orbit coupling without the program's optional refinement.", "definitions": "The Hall tensor R is that of E = (R B) × J, and is negative for electrons. Its mean is a third of its trace. The Hall density is 1/|eR|, from that mean, and counts the carriers only for a single round pocket. ρλ is the resistivity times an equal path, and its mean is that of the mean conductivity. The Hall mobility is the size of the mean R over the mean resistivity, so in an anisotropic metal it mixes directions. It's left out where the anisotropy is extreme, or puts it above the mobility for every choice of axes. The ballistic conductance is per area of the named plane. x lies along a, y in the plane of a and b, and z at right angles to both.", "tests": "Our tests, as shares of a Hall tensor's largest component (or of 0.5e-10 m³/C, if that is more), for assumed scattering: in the main method, finer meshes and sheets moved about 4,000 metals' tensors at 0 K by a median 0.3%, about one in 100 by over 10%, and the worst by 56%. Our own sum over the triangles stands in for the orbits where the usual sheets failed, where ρλ differs over tenfold between directions, or where the tensors at 0 and 295 K lie very far apart. In PBEsol, VASP with BoltzTraP2 repeated 131 cells of up to 8 atoms within a median 2.5% for equal paths and 5% for equal times, though a tenth were over about 20% off, and the worst 73%. The finer settings moved the mean transverse magnetoresistance at 100 T nm by a median 0.3% of itself and up to 20%, where it's over 0.001%. HSE06's k-mesh is twice as coarse as the others', and neither it nor the phonons' meshes were tested.", "lab_check": "Our Hall coefficients missed their lab check, which was fixed beforehand for equal paths. In 15 nonmagnetic compounds at room temperature, two of them silicides and none an aluminide, the main method's differed from the measured ones by a median 59%, with one sign wrong, and 5 of 14 elements' signs were wrong too. For equal times the compounds' differed by 57%, with no sign wrong. With the phonons' own scattering they differed by 39%, with no sign wrong, in the 14 that gave a value. Most of the measurements are of films or were read off figures, and three doubtful ones were left out. Other studies of three of our worst misses, which we looked for only afterwards, differ from those used by up to tenfold and lie nearer to ours, so these figures may overstate our errors up to twofold.", "series": ["The Pd–Sn system: Hall coefficients", "Crystals in Pnma with 4+4 Pd and 4 X in the primitive cell: Hall coefficients"], "doubts": ["Some of these results are doubtful; see the notes after them."], "with_the_phonons'_scattering": "Its phonons weren't calculated, so its stability is unchecked too.", "Hall_coefficient_at_295_K_for_assumed_scattering_1e-10_m3_C": {"r²SCAN": {"equal_mean_free_paths": {"field along a": -0.868, "field along b": -2.12, "field along c": -0.211, "mean": -1.06}, "equal_relaxation_times": {"field along a": 0.722, "field along b": -3.04, "field along c": 1.83, "mean": -0.161}}, "PBEsol": {"equal_mean_free_paths": {"field along a": -0.758, "field along b": -2.07, "field along c": -0.198, "mean": -1.01}, "equal_relaxation_times": {"field along a": 0.912, "field along b": -3.06, "field along c": 2.09, "mean": -0.019}}, "LAK": {"equal_mean_free_paths": {"field along a": -0.855, "field along b": -2.19, "field along c": -0.159, "mean": -1.07}, "equal_relaxation_times": {"field along a": 0.599, "field along b": -3.04, "field along c": 1.7, "mean": -0.247}}, "HSE06": {"equal_mean_free_paths": {"field along a": -0.875, "field along b": -2.17, "field along c": -0.253, "mean": -1.1}, "equal_relaxation_times": {"field along a": 0.668, "field along b": -3.03, "field along c": 1.87, "mean": -0.164}}, "r²SCAN with spin–orbit coupling": {"equal_mean_free_paths": {"field along a": -0.895, "field along b": -2.15, "field along c": -0.107, "mean": -1.05}, "equal_relaxation_times": {"field along a": 0.779, "field along b": -3.04, "field along c": 2.0, "mean": -0.088}}}, "its_mean_for_equal_paths": {"sign": "All 5 methods with a value have it negative, though they share that assumption.", "range_across_methods_1e-10_m3_C": 0.09, "as_percent_of_their_mean_size": 8.5}, "from_that_mean": {"r²SCAN": {"sign": "as of electrons", "Hall_density_1e22_per_cm3": 5.86, "Hall_density_per_atom": 0.985, "Hall_mobility_for_each_nm_of_path_cm2_V_s": 0.754}, "PBEsol": {"sign": "as of electrons", "Hall_density_1e22_per_cm3": 6.19, "Hall_density_per_atom": 1.04, "Hall_mobility_for_each_nm_of_path_cm2_V_s": 0.705}, "LAK": {"sign": "as of electrons", "Hall_density_1e22_per_cm3": 5.85, "Hall_density_per_atom": 0.983, "Hall_mobility_for_each_nm_of_path_cm2_V_s": 0.758}, "HSE06": {"sign": "as of electrons", "Hall_density_1e22_per_cm3": 5.68, "Hall_density_per_atom": 0.955, "Hall_mobility_for_each_nm_of_path_cm2_V_s": 0.765}, "r²SCAN with spin–orbit coupling": {"sign": "as of electrons", "Hall_density_1e22_per_cm3": 5.93, "Hall_density_per_atom": 0.997, "Hall_mobility_for_each_nm_of_path_cm2_V_s": 0.733}}, "by_band_in_r²SCAN_for_equal_paths": {"about": "The bands near the Fermi level, upwards in energy, but for those with next to no part. Two that a screw axis sticks together on a face of the zone count as one.", "bands": [{"percent_of_the_conductivity": 36.0, "part_of_the_mean_Hall_coefficient_1e-10_m3_C": 1.4}, {"percent_of_the_conductivity": 61.4, "part_of_the_mean_Hall_coefficient_1e-10_m3_C": -1.88}, {"percent_of_the_conductivity": 2.6, "part_of_the_mean_Hall_coefficient_1e-10_m3_C": -0.584}]}, "magnetoresistance": {"about": "The rise of the resistivity in a field, in % and to no finer than 0.001, for equal paths. It depends only on the field times the path. A mean is over fields and currents along x, y and z. These values have no lab check.", "transverse_mean": {"r²SCAN": {"100 T nm": 2.1, "1000 T nm": 38.0}, "PBEsol": {"100 T nm": 2.0, "1000 T nm": 37.0}, "LAK": {"100 T nm": 2.1, "1000 T nm": 38.0}, "HSE06": {"100 T nm": 2.0, "1000 T nm": 37.0}, "r²SCAN with spin–orbit coupling": {"100 T nm": 2.9, "1000 T nm": 52.0}}, "longitudinal_mean": {"r²SCAN": {"100 T nm": 1.5, "1000 T nm": 26.0}, "PBEsol": {"100 T nm": 1.4, "1000 T nm": 24.0}, "LAK": {"100 T nm": 1.5, "1000 T nm": 26.0}, "HSE06": {"100 T nm": 1.5, "1000 T nm": 25.0}, "r²SCAN with spin–orbit coupling": {"100 T nm": 1.3, "1000 T nm": 18.0}}, "in_r²SCAN_at_100_T_nm": {"field along x": {"current along x": 1.1, "current along y": 1.7, "current along z": 2.0}, "field along y": {"current along x": 1.4, "current along y": 1.3, "current along z": 3.7}, "field along z": {"current along x": 1.6, "current along y": 2.1, "current along z": 2.0}}}, "Fermi_surface": {"r²SCAN": {"rho_lambda_1e-16_ohm_m2": {"along a": 13.8, "along b": 12.0, "along c": 17.8, "mean": 14.1}, "mean_speed_1e5_m_s": 7.11, "ballistic_conductance_1e15_S_m2": {"(001)": 0.465, "(100)": 0.546, "(010)": 0.578, "(110)": 0.577, "(101)": 0.505, "(011)": 0.554, "(111)": 0.563}}, "PBEsol": {"rho_lambda_1e-16_ohm_m2": {"along a": 13.9, "along b": 12.3, "along c": 17.7, "mean": 14.3}, "mean_speed_1e5_m_s": 6.47, "ballistic_conductance_1e15_S_m2": {"(001)": 0.462, "(100)": 0.539, "(010)": 0.565, "(110)": 0.567, "(101)": 0.502, "(011)": 0.544, "(111)": 0.553}}, "LAK": {"rho_lambda_1e-16_ohm_m2": {"along a": 13.8, "along b": 11.8, "along c": 17.9, "mean": 14.1}, "mean_speed_1e5_m_s": 7.48, "ballistic_conductance_1e15_S_m2": {"(001)": 0.464, "(100)": 0.547, "(010)": 0.584, "(110)": 0.58, "(101)": 0.505, "(011)": 0.557, "(111)": 0.566}}, "HSE06": {"rho_lambda_1e-16_ohm_m2": {"along a": 13.9, "along b": 12.1, "along c": 18.2, "mean": 14.4}, "mean_speed_1e5_m_s": 8.52, "ballistic_conductance_1e15_S_m2": {"(001)": 0.454, "(100)": 0.537, "(010)": 0.569, "(110)": 0.569, "(101)": 0.499, "(011)": 0.544, "(111)": 0.555}}, "r²SCAN with spin–orbit coupling": {"rho_lambda_1e-16_ohm_m2": {"along a": 14.0, "along b": 12.2, "along c": 18.1, "mean": 14.4}, "mean_speed_1e5_m_s": 6.99, "ballistic_conductance_1e15_S_m2": {"(001)": 0.455, "(100)": 0.536, "(010)": 0.566, "(110)": 0.568, "(101)": 0.496, "(011)": 0.544, "(111)": 0.555}}}, "at_0_K": {"Hall_coefficient_1e-10_m3_C": {"r²SCAN": {"equal_mean_free_paths": {"field along a": -1.04, "field along b": -2.15, "field along c": -0.273, "mean": -1.15}, "equal_relaxation_times": {"field along a": 0.721, "field along b": -3.03, "field along c": 1.79, "mean": -0.172}}}, "largest_change_of_a_component_with_finer_meshes_and_sheets_in_r²SCAN": {"equal_mean_free_paths": {"1e-10_m3_C": 0.003, "percent_of_the_largest_component": 0.1}, "equal_relaxation_times": {"1e-10_m3_C": 0.003, "percent_of_the_largest_component": 0.1}}}, "copper_calculated_likewise": {"Hall_coefficient_at_295_K_1e-10_m3_C": {"with_the_phonons'_scattering": {"r²SCAN": -0.399, "PBEsol": -0.389, "RPBE": -0.477}, "equal_mean_free_paths": {"r²SCAN": -0.357, "PBEsol": -0.358, "LAK": -0.35, "HSE06": -0.375}, "equal_relaxation_times": {"r²SCAN": -0.452, "PBEsol": -0.453, "LAK": -0.444, "HSE06": -0.472}}, "transverse_magnetoresistance_at_100_T_nm_percent": {"r²SCAN": 0.027, "PBEsol": 0.027, "LAK": 0.027, "HSE06": 0.028}}, "structure_in_r²SCAN": {"conventional_cell": {"lengths_A": [5.6994, 4.3372, 8.16], "angles_deg": [90.0, 90.0, 90.0]}, "primitive_vectors_A": [[5.6994, 0.0, 0.0], [0.0, 4.3372, 0.0], [0.0, 0.0, 8.16]], "fractional_sites": [["Pd", 0.0482, 0.25, 0.2078], ["Pd", 0.4518, 0.75, 0.7078], ["Pd", 0.9518, 0.75, 0.7922], ["Pd", 0.5482, 0.25, 0.2922], ["Pd", 0.1716, 0.25, 0.56], ["Pd", 0.3284, 0.75, 0.06], ["Pd", 0.8284, 0.75, 0.44], ["Pd", 0.6716, 0.25, 0.94], ["Sn", 0.2048, 0.25, 0.8879], ["Sn", 0.2952, 0.75, 0.3879], ["Sn", 0.7952, 0.75, 0.1121], ["Sn", 0.7048, 0.25, 0.6121]]}, "notes_on_the_results": {"doubts": ["For a field along at least one axis, the Hall coefficient's sign depends on the scattering."]}, "run_times": ["r²SCAN relaxation of the crystal, with a search for lower electronic states, in our DFT code (12 atoms): 379 s on 32 vCPUs (Intel Xeon).", "r²SCAN Fermi sheets at 295 K, with their orbits in a magnetic field, in our DFT code, in which at least one calculation stopped for want of memory: 144 s on 16 vCPUs (AMD EPYC).", "r²SCAN Fermi sheets at 295 K, with their orbits in a magnetic field, in our DFT code (12 atoms): 68 s on 16 vCPUs (AMD EPYC).", "r²SCAN Fermi sheets at 0 K, with their orbits in a magnetic field, in our DFT code, 2 runs (12 atoms): 77 to 96 s each on 16 vCPUs (AMD EPYC, Intel Xeon).", "PBEsol Fermi sheets at 295 K, with their orbits in a magnetic field, in our DFT code, in which at least one calculation stopped for want of memory: 161 s on 16 vCPUs (AMD EPYC).", "PBEsol Fermi sheets at 295 K, with their orbits in a magnetic field, in our DFT code (12 atoms): 49 s on 16 vCPUs (AMD EPYC).", "LAK Fermi sheets at 295 K, with their orbits in a magnetic field, in our DFT code, in which at least one calculation stopped for want of memory: 192 s on 16 vCPUs (Intel Xeon).", "LAK Fermi sheets at 295 K, with their orbits in a magnetic field, in our DFT code (12 atoms): 54 s on 16 vCPUs (AMD EPYC).", "HSE06 Fermi sheets at 295 K, with their orbits in a magnetic field, in our DFT code, in which at least one calculation stopped for want of memory: 205 s on 16 vCPUs (AMD EPYC).", "HSE06 Fermi sheets at 295 K, with their orbits in a magnetic field, in our DFT code (12 atoms): 83 s on 16 vCPUs (AMD EPYC).", "r²SCAN with spin–orbit coupling Fermi sheets at 295 K, with their orbits in a magnetic field, in our DFT code, in which at least one calculation stopped for want of memory: 383 s on 16 vCPUs (AMD EPYC).", "r²SCAN with spin–orbit coupling Fermi sheets at 295 K, with their orbits in a magnetic field, in our DFT code (12 atoms): 142 s on 16 vCPUs (AMD EPYC).", "r²SCAN Fermi sheets at 295 K, for the sum over their triangles, in our DFT code (12 atoms): 47 s on 16 vCPUs (AMD EPYC).", "PBEsol Fermi sheets at 295 K, for the sum over their triangles, in our DFT code (12 atoms): 95 s on 16 vCPUs (Intel Xeon).", "LAK Fermi sheets at 295 K, for the sum over their triangles, in our DFT code (12 atoms): 103 s on 16 vCPUs (Intel Xeon).", "HSE06 Fermi sheets at 295 K, for the sum over their triangles, in our DFT code (12 atoms): 224 s on 16 vCPUs (Intel Xeon).", "r²SCAN with spin–orbit coupling Fermi sheets at 295 K, for the sum over their triangles, in our DFT code (12 atoms): 169 s on 16 vCPUs (AMD EPYC)."]}